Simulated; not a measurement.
{"formula": "In5GaF8", "space_group": "I-4", "property": "phonon spectrum", "method": {"name": "harmonic phonons by finite displacements in r²SCAN", "program": "Our DFT code for the forces and phonopy 4.13 for the interpolation, with our own scripts for the force constants and sums", "known_error": "In our tests of r²SCAN, 11 of 136 crystals with a measured structure had an imaginary mode, and in 7 crystals whose lowest mode was at 20i to 73i cm⁻¹, VASP's lay within 9 cm⁻¹ of it."}, "notes": ["The force constants are from frozen waves at 4 distinct wavevectors, on a superlattice that is at least 14 Å across.", "The LO–TO splitting is from Born charges and ε∞ found by perturbation theory in our DFT code with r²SCAN.", "The optical frequencies at Γ are without the shift of the longitudinal modes.", "The zone's boundary is listed only where a wave doubles the cell.", "The dispersion's lines are in the reciprocal axes of the conventional cell, and run from Γ up to the wave that doubles the primitive cell. A point with * is interpolated, which is least sure for the lowest branches, and can make a real mode imaginary. At ζ = 0 the longitudinal modes have their shift for that direction. A mode with * that lies below the lowest calculated one may be the interpolation's own error.", "A negative frequency is an imaginary one.", "Wavevectors q are in the reciprocal axes of the conventional cell.", "The remaining notes are on the crystal's structure and ground state.", "The gap of a halide in r²SCAN is typically 25 to 35% too narrow, by our tests."], "caution": "Some of these results are doubtful; see the notes after them.", "values": {"has_imaginary_modes": true, "most_imaginary_frequency_cm-1": -35, "most_imaginary_at": "q = (0, 0, 1)", "highest_frequency_cm-1": 624, "optical_frequencies_at_gamma_cm-1": [-28, -28, 29, 31, 31, 45, 50, 50, 51, 56, 58, 58, 78, 80, 94, 96, 96, 139, 147, 147, 150, 153, 159, 172, 175, 175, 186, 194, 194, 199, 202, 217, 217, 217, 288, 601, 605, 612, 612], "highest_longitudinal_frequency_at_gamma_cm-1": 623, "frequencies_at_zone_boundary_cm-1": {"q = (0, 0, 1)": [-35, -35, 25, 25, 27, 32, 38, 38, 44, 44, 50, 53, 58, 58, 61, 66, 77, 93, 93, 107, 140, 144, 144, 148, 157, 168, 171, 171, 179, 181, 196, 200, 200, 214, 214, 234, 261, 304, 599, 612, 612, 620], "q = (1/2, 0, 1/2)": [-33, -27, 17, 27, 29, 32, 38, 42, 43, 46, 51, 54, 56, 57, 60, 69, 72, 94, 99, 103, 134, 144, 147, 148, 151, 160, 176, 177, 181, 190, 194, 197, 199, 212, 218, 220, 267, 301, 600, 607, 612, 621], "q = (1/2, 1/2, 0)": [-31, -22, 9, 22, 35, 36, 37, 40, 42, 48, 48, 54, 55, 61, 62, 63, 77, 93, 95, 110, 137, 143, 145, 155, 156, 158, 166, 172, 180, 185, 186, 197, 202, 213, 219, 238, 261, 303, 599, 606, 613, 624]}, "dispersion_cm-1": {"(ζ, 0, 0)": {"ζ = 0": [-28, -26, 0, 0, 0, 29, 31, 31, 45, 50, 51, 51, 56, 58, 67, 78, 80, 94, 96, 109, 139, 147, 150, 151, 153, 159, 172, 175, 186, 192, 194, 199, 201, 209, 217, 217, 287, 288, 601, 605, 612, 624], "ζ = 1/2*": [-37, -30, -24, -8, 29, 34, 36, 39, 44, 48, 50, 55, 57, 58, 63, 71, 75, 94, 97, 103, 134, 140, 146, 150, 153, 161, 168, 178, 186, 189, 193, 197, 202, 210, 215, 238, 267, 293, 599, 607, 612, 621], "ζ = 2/3*": [-38, -26, -20, 5, 30, 36, 39, 41, 43, 47, 49, 52, 56, 59, 63, 70, 72, 93, 96, 103, 137, 139, 146, 149, 155, 162, 171, 177, 184, 186, 195, 199, 201, 214, 219, 239, 265, 287, 599, 609, 612, 620], "ζ = 1": [-35, -35, 25, 25, 27, 32, 38, 38, 44, 44, 50, 53, 58, 58, 61, 66, 77, 93, 93, 107, 140, 144, 144, 148, 157, 168, 171, 171, 179, 181, 196, 200, 200, 214, 214, 234, 261, 304, 599, 612, 612, 620]}, "(ζ, ζ, 0)": {"ζ = 0": [-28, -26, 0, 0, 0, 29, 31, 31, 45, 50, 51, 51, 56, 58, 67, 78, 80, 94, 96, 109, 139, 147, 150, 151, 153, 159, 172, 175, 186, 192, 194, 199, 201, 209, 217, 217, 287, 288, 601, 605, 612, 624], "ζ = 1/4*": [-34, -32, 10, 17, 26, 29, 32, 41, 41, 47, 50, 50, 55, 57, 63, 74, 79, 92, 94, 109, 131, 143, 145, 149, 154, 159, 163, 172, 187, 194, 195, 198, 204, 214, 217, 223, 273, 300, 600, 605, 612, 623], "ζ = 7/24*": [-34, -31, 7, 20, 28, 29, 34, 39, 43, 48, 50, 51, 55, 56, 61, 73, 79, 92, 94, 109, 131, 142, 144, 150, 154, 158, 164, 172, 186, 194, 194, 197, 203, 214, 217, 226, 271, 301, 600, 605, 613, 624], "ζ = 1/2": [-31, -22, 9, 22, 35, 36, 37, 40, 42, 48, 48, 54, 55, 61, 62, 63, 77, 93, 95, 110, 137, 143, 145, 155, 156, 158, 166, 172, 180, 185, 186, 197, 202, 213, 219, 238, 261, 303, 599, 606, 613, 624]}, "(0, 0, ζ)": {"ζ = 0": [-28, -28, 0, 0, 0, 29, 31, 31, 47, 50, 50, 56, 56, 58, 58, 78, 81, 96, 96, 108, 139, 147, 147, 150, 153, 159, 175, 175, 186, 194, 194, 199, 200, 206, 217, 217, 286, 288, 601, 612, 612, 618], "ζ = 1/2*": [-31, -31, 22, 22, 31, 35, 35, 38, 45, 46, 46, 47, 55, 55, 55, 73, 80, 94, 94, 106, 140, 145, 145, 147, 153, 162, 170, 170, 188, 193, 198, 200, 200, 216, 216, 216, 273, 299, 601, 612, 612, 619], "ζ = 1": [-35, -35, 25, 25, 27, 32, 38, 38, 44, 44, 50, 53, 58, 58, 61, 66, 77, 93, 93, 107, 140, 144, 144, 148, 157, 168, 171, 171, 179, 181, 196, 200, 200, 214, 214, 234, 261, 304, 599, 612, 612, 620]}}, "density_of_states": {"bin_width_cm-1": 40, "percent_of_modes": [11, 23, 7, 13, 16, 9, 3, 2, 0, 0, 0, 0, 0, 0, 2, 8], "percent_imaginary": 5.8}, "mean_frequency_cm-1": null, "zero_point_energy_meV_per_atom": null, "vibrational_entropy_J_per_K_mol_atoms": null, "isochoric_heat_capacity_J_per_K_mol_atoms": null}, "structure": {"cell": {"a": 7.323, "c": 10.393}, "sites": [["In", "2a", 0, 0, 0], ["In", "8g", 0.0167, 0.2429, 0.6229], ["Ga", "2c", 0, 0.5, 0.25], ["F", "8g", 0.0144, 0.3103, 0.8444], ["F", "8g", 0.0713, 0.313, 0.1532]], "relaxed_in": "r²SCAN", "starting_structure": "a calculated one from the Alexandria database"}, "ground_state": {"method": "r²SCAN", "program": "our DFT code", "energy_above_hull_meV_per_atom": 87, "magnetic_order": "none"}, "notes_on_the_results": {"notes": ["There are imaginary modes at 4 of the 4 wavevectors that were calculated. The lowest calculated mode is 35i cm⁻¹ at the zone-boundary point q = (0, 0, 1). It has 79% of its kinetic energy on F and 19% on In. F moves furthest. So the crystal would distort at 0 K, unless zero-point motion prevents it. Heat can make such a structure stable, which harmonic phonons can't show.", "The sums over the modes don't count as values, since they need every mode to be real. With every imaginary mode, which is 5.8% of all, taken as a real one of the same size, the sums over the zone give a mean frequency of 164 cm⁻¹, a zero-point energy of 30.6 meV per atom, and at 298 K an entropy of 42.7 and a heat capacity of 23.0 J/(K·mol of atoms). The lowest gap in the spectrum runs from 81 to 92 cm⁻¹."]}, "run_times": {"this_property": ["Our DFT code, r²SCAN single point, 23 runs (14 atoms, 4×4×4 k-mesh): 16 to 31 s each on 4 vCPUs (AMD EPYC), summing to 8.9 min.", "Our DFT code, r²SCAN single point, 74 runs (28 atoms, 32 k-points): 12 to 22 s each on 16 vCPUs, summing to 20 min.", "Our DFT code, r²SCAN DFPT permittivity and Born charges with their ground state (14 atoms, 4×4×4 k-mesh, further k-points of its own for the field's response): 15 s on 16 vCPUs (AMD EPYC).", "phonopy, phonon spectrum and thermal properties from given force constants (14 atoms): 7 s on 4 vCPUs (AMD EPYC).", "phonopy, phonon density of states from given force constants (14 atoms): 4 s on 4 vCPUs (AMD EPYC).", "phonopy, phonon dispersion from given force constants (14 atoms): 2 s on 4 vCPUs (AMD EPYC).", "Together these used 6.1 vCPU-hours."]}}